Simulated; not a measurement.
{"title": "First ligand exchange, on hydroxylated bixbyite In₂O₃(111), with 3.4 bridging OH per nm²: Ga(NMe₂)₃ monomer binds at O–H and loses NMe₂ as HNMe₂", "sort": "first ligand exchange", "process": "Steps of this sort occur in a precursor's half-cycle of atomic layer deposition. These molecules and this surface are one of many combinations that were calculated for comparison, and need not be a working process.", "equation": "O–H* + Ga(NMe₂)₃ → O–Ga(NMe₂)₂* + HNMe₂", "notation": "A star marks what is bound to the surface. NMe₂ is dimethylamido. Ga(NMe₂)₃ arrives as a monomer. Such compounds can form dimers or chains, and the energies leave out what it takes to part those.", "surface": "hydroxylated bixbyite In₂O₃(111), with 3.4 bridging OH per nm²", "molecules": ["Ga(NMe₂)₃, tris(dimethylamido)gallium", "HNMe₂, dimethylamine"], "series": [{"series": "on several surfaces: Ga(NMe₂)₃ monomer binds at X–H and loses NMe₂ as HNMe₂", "what_changes": "the surface", "here": "hydroxylated bixbyite In₂O₃(111), with 3.4 bridging OH per nm²"}, {"series": "on hydroxylated bixbyite In₂O₃(111), with 3.4 bridging OH per nm²: M(NMe₂)₃ binds at O–H and loses NMe₂ as HNMe₂", "what_changes": "the central atom M", "here": "Ga (monomer)"}, {"series": "on hydroxylated bixbyite In₂O₃(111), with 3.4 bridging OH per nm²: GaL₃ binds at O–H and loses L as HL", "what_changes": "the ligand L", "here": "NMe₂ (monomer)"}], "method": {"slab": "The slab was cut from the bulk crystal, with 3 trilayers, of which the lowest is held. Water was split on it, at places that were sought with the learned potential PET-MAD and ranked in r²SCAN+rVV10. Its back has the same ending, which is held too. The cell has r²SCAN+rVV10's own lattice constants. For this record DFT relaxed all but the 49 held atoms of the slab's 138 (In₄₈H₁₂O₇₈), in a periodic cell of 14.32 by 14.32 Å at 120° (1.78 nm²) that is 27.5 Å high.", "dft": "Plane-wave PAW DFT in our DFT code, with a cutoff of 540 eV (around which the plane waves fade out), the Γ point alone, Gaussian smearing of 0.01 eV and a dipole correction. Each gas is one molecule in a box, at the same cutoff. Structures were converged on r²SCAN+rVV10's own forces, to 0.03 eV/Å unless a doubt says otherwise, by our optimiser, in which a learned potential only chooses the next point. Each energy is then a single point with a search for lower electronic states, magnetic ones included. The values in HSE06-D3(BJ), rev-vdW-DF2 and RPBE are such single points on r²SCAN+rVV10's structures, and not those methods' own minima or saddles. RPBE has no dispersion term, so can put a state that dispersion binds, as it does a large adsorbed molecule, far too high.", "search": "Paths were searched with the potential PET-MAD (PET-MAD-S 1.6, learned from r²SCAN without spin), with D3(BJ) added. From 28 choices of reacting atoms it relaxed 224 poses with the bonds half made, tried to climb from 32 of them to saddles, and drove the bonds from 20 other starts, and found 33 paths, repeats included. The choices were of these sorts: at an OH bonded to two In, with that group's own hydrogen; at an OH bonded to three In, with that group's own hydrogen; at an OH bonded to three In, with the proton of a neighbour, an OH bonded to three In; at an OH bonded to three In, with the proton of a neighbour, an OH bonded to two In; at an OH bonded to two In, with the proton of a neighbour, an OH bonded to three In; at an O atom bonded to three In, with the proton of a neighbour, an OH bonded to two In; at an OH bonded to two In, with that group's own hydrogen, from a start that also touches an O atom bonded to four In; at an OH bonded to three In, with that group's own hydrogen, from a start that also touches an OH bonded to three In; and 2 more. A second learned potential made 184 further searches for saddles and relaxed 200 poses of the adsorbed gas. The path that is given began as the second potential's proposal. One of the lowest paths was then tried in DFT. A lower path, or another reaction altogether, may exist. Any barrier between the gas and the path's start wasn't searched for in DFT.", "zero_point_terms": "They are harmonic, from the vibrations of 20 atoms at and around the reacting bonds, with all the others held. Each is for r²SCAN+rVV10's own states, and needn't suit a method whose value is between others. None is given for a value whose free molecule isn't wholly among those atoms.", "warnings": "The optimiser's points go through the program's interface for dynamics, which can warn of a trajectory's energy whenever the search jumps to an unrelated structure. A real change of electronic state at a given structure shows against its single point, and is then listed as a doubt."}, "known_errors": ["This sort of step missed our check against measurements. Against 4 measured apparent activation energies, of silanes with silica's OH and of water with Al–CH₃, with zero-point terms added, r²SCAN+rVV10 was off by 0.27 eV on average (31% of their mean size), and too low in 2. On the same structures the error was 0.26 eV (30%) in HSE06-D3(BJ), 0.28 eV (33%) in rev-vdW-DF2, 0.48 eV (56%) in RPBE. Of 5 differences over 0.3 eV between those cases, r²SCAN+rVV10 had the right sign in 3, and was off by 0.45 eV (55%) on average. One reference was measured in supercritical CO₂, and one is our slope through two measured rates. No barrier of a metal precursor, or on a nitride, was checked. As a rough test of energies, one molecule's ligand exchanges in r²SCAN+rVV10 released this share of a whole cycle's measured heat, which includes the film's condensation: 72% for Al₂O₃.", "In 97 random steps of this kind, searched with one potential, a second search with twice the tries found a path more than 0.1 eV lower, or one with no barrier, in 16, where barriers averaged 0.9 eV. Three slower ones hadn't ended, and neither search can find a mechanism that wasn't among its routes.", "On our structures, mostly of non-metals, VASP's single points repeated 133 of r²SCAN+rVV10's barriers to 0.008 eV on average (1% of their mean size), and 159 reaction energies to 0.012 eV (1%). A finer k-mesh moved such values by under 0.01 eV on average (under 1%), and by 0.17 eV at most.", "Energies are electronic ones, extrapolated to no smearing, with no zero-point, thermal or entropy terms and no spin–orbit coupling. They hold for this slab and coverage, and the slab's size wasn't varied for this case."], "doubts": ["Some of these results are doubtful; see the notes after them."], "reacting_bonds": {"site_and_mechanism": "at an OH bonded to two In, with the proton of a neighbour, an OH bonded to three In", "bonds_to_form": ["H134–N150", "Ga139–O130"], "bonds_to_break": ["O128–H134"], "bonds_free_to_break_or_stay": ["Ga139–N150"]}, "outcome": "No barrier was found along this path. DFT followed it downhill to the reacted state. It starts 0.54 eV below the reactants apart, with the gas's nearest atom 2.3 Å from one of the surface's. The gas can also stay whole, as the adsorbed complex, and the barrier from that is unknown.", "values": [{"quantity": "barrier from the path's start to its end", "definition": "No saddle was found, in r²SCAN+rVV10. The other methods didn't test that.", "eV": {"r²SCAN+rVV10": 0.0}}, {"quantity": "adsorption energy", "definition": "The energy of the adsorbed complex less that of the reactants apart. It's negative where the gas binds. The value includes a change of the surface's own, in which In109–O130 and In115–O130 parted. Places near the reacting sites were searched, and DFT also began from the lowest pose of a separate search over the whole face.", "eV": {"r²SCAN+rVV10": -3.0, "HSE06-D3(BJ)": -3.05, "rev-vdW-DF2": -2.34, "RPBE": -0.11}, "agreement": "The slab's 3 methods with dispersion agree on the sign, and span 0.71 eV, or 24% of r²SCAN+rVV10's value. RPBE, without dispersion, has the same sign as r²SCAN+rVV10."}, {"quantity": "reaction energy", "definition": "The energy of the products apart less that of the reactants apart. It's negative where the step releases energy. The surface after was relaxed from this path's end, and may not be in its lowest form.", "eV": {"r²SCAN+rVV10": -2.09, "HSE06-D3(BJ)": -2.2, "rev-vdW-DF2": -1.69, "RPBE": -0.59}, "agreement": "The slab's 3 methods with dispersion agree on the sign, and span 0.51 eV, or 24% of r²SCAN+rVV10's value. RPBE, without dispersion, has the same sign as r²SCAN+rVV10."}, {"quantity": "reaction energy before anything leaves", "definition": "The energy of the path's end less that of the reactants apart.", "eV": {"r²SCAN+rVV10": -1.92, "HSE06-D3(BJ)": -2.01, "rev-vdW-DF2": -1.66, "RPBE": -0.33}, "agreement": "The slab's 3 methods with dispersion agree on the sign, and span 0.35 eV, or 18% of r²SCAN+rVV10's value. RPBE, without dispersion, has the same sign as r²SCAN+rVV10."}, {"quantity": "desorption energy of what leaves", "definition": "The energy of the products apart less that of the path's end. It includes the surface's relaxation afterwards, and no barrier to it was searched for.", "eV": {"r²SCAN+rVV10": -0.17, "HSE06-D3(BJ)": -0.18, "rev-vdW-DF2": -0.02, "RPBE": -0.25}, "agreement": "The slab's 3 methods with dispersion agree on the sign, and span 0.16 eV, or 94% of r²SCAN+rVV10's value. RPBE, without dispersion, has the same sign as r²SCAN+rVV10.", "zero_point_term_to_add_eV": {"r²SCAN+rVV10": -0.08}}], "notes": ["A separate search over sites and conformers found no product of this equation alone that lies more than 0.05 eV below this path's.", "DFT's first path had no barrier, and ended on the surface, before anything left, at -1.92 eV from the reactants apart in r²SCAN+rVV10. It then tried the proposed paths whose products the potential put lower. That gave a path whose saddles and end reach -2.66 eV, and whose last energy, with any further reactions, is -1.60 eV. It was less sound or not clearly better, so this record gives the first. The first's last energy is -2.09 eV."], "states": {"about": "All of these are r²SCAN+rVV10's, unless a key names another method. An atom's number is its place in the cell, and a bonded neighbour is any atom within about 1.3 times the sum of the covalent radii, which at a saddle can be a mere contact. Energies count from the surface before the step, with any arriving gas far away. Stiff vibrations are the harmonic ones above 1300 cm⁻¹, of the atoms around the reacting bonds alone. A slab's gap and edges are those of the whole thin slab at its k-points, surface states and underside included, so they aren't the material's own. Where a molecule has no bound empty level, its LUMO is a state of its box. The dipole is the whole cell's, and is positive where its positive end is on top.", "in_order": [{"state": "the surface before the step", "is": "a minimum", "lengths_Å": {"O128–H134": 0.96}, "stiff_vibrations_per_cm": [3813, 3833], "bonded_neighbours_Å": {"O128": "H134 0.96, In108 2.28, In115 2.31, In105 2.43", "O130": "H138 0.96, In115 2.25, In109 2.29", "H134": "O128 0.96"}, "bader_charges_e": {"O128": -1.26, "O130": -1.25, "H134": 0.57}, "gap_eV": {"r²SCAN+rVV10": 1.77, "HSE06-D3(BJ)": 2.74}, "band_edges_from_the_vacuum_eV": {"r²SCAN+rVV10": {"highest_filled": -5.77, "lowest_empty": -4.0}, "HSE06-D3(BJ)": {"highest_filled": -6.43, "lowest_empty": -3.69}}, "dipole_e_Å": 0.02}, {"state": "the arriving gas", "is": "a molecule of GaC₆H₁₈N₃", "lengths_Å": {"Ga139–N150": 1.81}, "bonded_neighbours_Å": {"Ga139": "N150 1.81, N159 1.81, N141 1.81", "N150": "C149 1.44, C151 1.44, Ga139 1.81"}, "bader_charges_e": {"Ga139": 1.65, "N150": -1.28}, "homo_lumo_gap_eV": {"r²SCAN+rVV10": 4.29, "HSE06-D3(BJ)": 4.8}}, {"state": "the adsorbed complex", "is": "a minimum off the path, the lowest that was found with the gas whole, which may lie at another site", "energy_eV": -3.0, "lengths_Å": {"Ga139–N150": 1.95, "Ga139–O130": 1.87, "N150–In109": 2.32}, "bonded_neighbours_Å": {"In109": "O118 2.09, O95 2.16, O122 2.21, O84 2.22, O99 2.28, N150 2.32", "O130": "H138 0.96, Ga139 1.87, In104 2.17", "Ga139": "O130 1.87, N141 1.88, N150 1.95, N159 1.95", "N150": "C151 1.47, C149 1.48, Ga139 1.95, In109 2.32"}, "bader_charges_e": {"In109": 1.93, "O130": -1.27, "Ga139": 1.78, "N150": -1.19, "sum over the atoms from the gas": 0.12}, "gap_eV": {"r²SCAN+rVV10": 0.63, "HSE06-D3(BJ)": 1.56}, "dipole_e_Å": 0.11, "other_bonds_since_the_reactants": "In102–N159, In104–O130 and In109–N150 formed, and In109–O130 and In115–O130 parted"}, {"state": "the path's start", "is": "no minimum, but the point from which DFT's free relaxation began, as the potential's search placed it", "energy_eV": -0.54, "lengths_Å": {"H134–N150": 2.76, "Ga139–O130": 3.93, "O128–H134": 0.97, "Ga139–N150": 1.83}}, {"state": "the path's end", "is": "a minimum", "energy_eV": -1.92, "lengths_Å": {"H134–N150": 1.06, "Ga139–O130": 1.9, "O128–H134": 1.67, "Ga139–N150": 2.02}, "bonded_neighbours_Å": {"O128": "In108 2.15, In115 2.20, In105 2.22", "O130": "H138 0.97, Ga139 1.90, In115 2.25", "H134": "N150 1.06", "Ga139": "N141 1.85, N159 1.86, N150 2.02, O130 1.90", "N150": "H134 1.06, C151 1.48, C149 1.48, Ga139 2.02"}, "bader_charges_e": {"O128": -1.28, "O130": -1.27, "H134": 0.49, "Ga139": 1.79, "N150": -1.17}, "gap_eV": {"r²SCAN+rVV10": 0.55, "HSE06-D3(BJ)": 1.5}, "dipole_e_Å": 0.03, "other_bonds_since_the_reactants": "In109–O130 parted"}, {"state": "the surface after the step", "is": "a minimum", "lengths_Å": {"Ga139–O130": 1.87}, "stiff_vibrations_per_cm": [3806], "bonded_neighbours_Å": {"O128": "In115 2.12, In108 2.13, In105 2.19", "O130": "H138 0.96, Ga139 1.87, In114 2.26", "Ga139": "N159 1.83, N141 1.95, O130 1.87, O122 1.90"}, "bader_charges_e": {"O128": -1.25, "O130": -1.24, "Ga139": 1.8}, "gap_eV": {"r²SCAN+rVV10": 0.69, "HSE06-D3(BJ)": 1.61}, "band_edges_from_the_vacuum_eV": {"r²SCAN+rVV10": {"highest_filled": -4.75, "lowest_empty": -4.07}, "HSE06-D3(BJ)": {"highest_filled": -5.4, "lowest_empty": -3.79}}, "dipole_e_Å": -0.12, "other_bonds_since_the_reactants": "In109–N141, In114–O130 and O122–Ga139 formed, and In109–O130 and In115–O130 parted"}, {"state": "the leaving gas", "is": "a molecule of C₂H₇N", "lengths_Å": {"H134–N150": 1.01}, "bonded_neighbours_Å": {"H134": "N150 1.01", "N150": "H134 1.01, C149 1.45, C151 1.45"}, "bader_charges_e": {"H134": 0.34, "N150": -1.03}, "homo_lumo_gap_eV": {"r²SCAN+rVV10": 5.15, "HSE06-D3(BJ)": 5.61}}]}, "structures": {"about": "Positions in Å of the reacting groups and the atoms that hold them, with the vacuum along +z. The slab is periodic in its plane, so two bonded atoms may be printed a cell apart. The minima and saddles are r²SCAN+rVV10's.", "the path's start": "In105 5.35 9.42 14.13; In108 7.15 12.41 14.24; In109 0.17 12.41 14.34; In115 3.66 12.58 14.50; O128 5.44 11.47 15.44; O130 1.91 11.94 15.75; H134 5.43 11.38 16.40; H138 1.84 12.26 16.66; Ga139 3.20 11.39 19.42; C140 3.17 8.58 18.77; N141 2.61 9.68 19.53; C142 1.39 9.33 20.23; H143 2.47 8.21 18.01; H144 4.08 8.90 18.25; H145 3.43 7.74 19.43; H146 1.02 10.17 20.81; H147 1.57 8.49 20.92; H148 0.59 9.01 19.54; C149 5.99 10.80 19.62; N150 4.98 11.69 19.11; C151 5.49 13.01 18.82; H152 6.51 11.23 20.49; H153 6.76 10.58 18.87; H154 5.55 9.85 19.94; H155 6.28 12.96 18.05; H156 4.70 13.67 18.45; H157 5.95 13.49 19.71; C158 2.41 14.03 20.25; N159 2.05 12.79 19.60; C160 0.63 12.67 19.36; H161 3.47 14.03 20.53; H162 1.83 14.18 21.17; H163 2.23 14.90 19.60; H164 0.39 11.72 18.88; H165 0.27 13.48 18.71; H166 0.05 12.74 20.30", "the path's end": "In105 5.38 9.50 14.15; In108 7.11 12.35 14.27; In109 0.02 12.47 14.22; In115 3.82 12.56 14.41; O128 5.47 11.40 15.28; O130 2.56 12.30 16.25; H134 4.84 10.86 16.73; H138 2.66 13.21 16.56; Ga139 2.55 11.13 17.74; C140 1.33 8.48 16.97; N141 1.30 9.76 17.61; C142 -0.05 10.16 17.93; H143 0.68 8.46 16.06; H144 2.33 8.18 16.67; H145 0.91 7.69 17.62; H146 -0.07 11.12 18.45; H147 -0.54 9.42 18.58; H148 -0.68 10.26 17.02; C149 4.77 9.11 17.82; N150 4.48 10.56 17.68; C151 5.29 11.35 18.63; H152 4.34 8.74 18.76; H153 5.85 8.94 17.81; H154 4.34 8.58 16.98; H155 6.35 11.15 18.47; H156 5.08 12.41 18.49; H157 5.02 11.09 19.66; C158 2.18 11.57 20.50; N159 2.33 12.22 19.23; C160 1.59 13.46 19.18; H161 2.71 10.61 20.53; H162 1.12 11.34 20.75; H163 2.57 12.19 21.32; H164 1.66 13.94 18.21; H165 1.96 14.17 19.93; H166 0.51 13.32 19.39"}, "notes_on_the_results": {"doubts": ["What leaves is still bonded at the path's end (Ga139–N150), yet its leaving costs little or nothing. The surface's rearrangement afterwards probably hides that cost, so the desorption energy and the largest rise may be far too low."]}, "run_times": ["search for the step's paths with the learned potential PET-MAD and D3(BJ) (166 atoms): 7,622 s on 16 vCPUs (AMD EPYC).", "first guesses at the step's saddles with the learned potential PET-MAD and D3(BJ) (166 atoms): 581 s on 16 vCPUs (Intel Xeon).", "searches for saddles and their ends with a learned potential, and not DFT, 3 runs (166 atoms): 31 to 367 s each on one shared H100.", "turning groups about their bonds, with no energies: 7 s on 4 vCPUs (AMD EPYC).", "relaxations with a learned potential, and not DFT, 2 runs (156 to 166 atoms): 43 to 62 s each on one shared H100.", "checks of the proposed structures with the learned potential PET-MAD and D3(BJ), 2 runs (166 atoms): 72 to 529 s each on 8 vCPUs (AMD EPYC, Intel Xeon).", "r²SCAN+rVV10 relaxation in our DFT code, with the learned potential PET-MAD choosing the steps, 12 runs (138 to 166 atoms): 62 to 932 s each on 16 vCPUs (AMD EPYC, AMD EPYC 9755, Intel Xeon).", "r²SCAN+rVV10 single point in our DFT code, with a search for lower electronic states, 17 runs (138 to 166 atoms): 74 to 233 s each on 16 vCPUs (AMD EPYC, AMD EPYC 9755, Intel Xeon, Intel Xeon 6975P-C).", "r²SCAN+rVV10 relaxation of a molecule in our DFT code, with the learned potential PET-MAD choosing the steps (28 atoms): 26 s on 16 vCPUs (AMD EPYC).", "r²SCAN+rVV10 single point of a molecule in our DFT code, with a search for lower electronic states (28 atoms): 31 s on 16 vCPUs (AMD EPYC).", "r²SCAN+rVV10 search for saddles and their ends in our DFT code, with the learned potential PET-MAD choosing the steps, 2 runs (166 atoms): 637 to 1,603 s each on 16 vCPUs (AMD EPYC, Intel Xeon).", "search for the lowest product with the learned potential PET-MAD and D3(BJ) (166 atoms): 892 s on 16 vCPUs (AMD EPYC).", "relaxations with the learned potential PET-MAD and D3(BJ) (156 atoms): 163 s on 16 vCPUs (AMD EPYC).", "r²SCAN+rVV10 relaxation of a molecule in our DFT code, with the learned potential PET-MAD choosing the steps, 4 runs (10 atoms): 24 to 73 s each on 8 vCPUs (AMD EPYC, Intel Xeon).", "r²SCAN+rVV10 single point of a molecule in our DFT code, with a search for lower electronic states, 4 runs (10 atoms): 23 to 61 s each on 8 vCPUs (AMD EPYC, Intel Xeon).", "rev-vdW-DF2 single point of a molecule in our DFT code, with a search for lower electronic states (28 atoms): 20 s on 16 vCPUs (AMD EPYC).", "RPBE single point of a molecule in our DFT code, with a search for lower electronic states (28 atoms): 12 s on 16 vCPUs (AMD EPYC).", "HSE06-D3(BJ) single point of a molecule in our DFT code, with a search for lower electronic states (28 atoms): 14 s on one H200.", "rev-vdW-DF2 single point of a molecule in our DFT code, with a search for lower electronic states, 2 runs (10 atoms): 23 to 27 s each on 8 vCPUs (AMD EPYC).", "RPBE single point of a molecule in our DFT code, with a search for lower electronic states, 2 runs (10 atoms): 12 to 14 s each on 8 vCPUs (AMD EPYC).", "HSE06-D3(BJ) single point of a molecule in our DFT code, with a search for lower electronic states, 2 runs (10 atoms): 25 to 27 s each on 8 vCPUs (AMD EPYC).", "rev-vdW-DF2 single point in our DFT code, with a search for lower electronic states, 2 runs (138 to 156 atoms): 68 to 163 s each on 16 vCPUs (AMD EPYC, Intel Xeon).", "RPBE single point in our DFT code, with a search for lower electronic states, 2 runs (138 to 156 atoms): 53 to 54 s each on 16 vCPUs (AMD EPYC).", "HSE06-D3(BJ) single point in our DFT code, with a search for lower electronic states (138 atoms): 20 s on one H200.", "rev-vdW-DF2 single points on 3 structures in our DFT code, with a search for lower electronic states (166 atoms): 670 s on 16 vCPUs (AMD EPYC 9755).", "RPBE single points on 3 structures in our DFT code, with a search for lower electronic states (166 atoms): 431 s on 16 vCPUs (AMD EPYC 9755).", "HSE06-D3(BJ) single points on 3 structures in our DFT code, with a search for lower electronic states (166 atoms): 2,637 s on 16 vCPUs (AMD EPYC 9755).", "r²SCAN+rVV10 force constants by finite differences in our DFT code, 10 runs (28 to 166 atoms): 399 to 5,183 s each on 16 vCPUs (AMD EPYC, AMD EPYC 9755, Intel Xeon, Intel Xeon 6975P-C).", "r²SCAN+rVV10 force constants by finite differences in our DFT code, 2 runs (10 atoms): 227 to 280 s each on 8 vCPUs (AMD EPYC, Intel Xeon).", "HSE06-D3(BJ) single point in our DFT code, with a search for lower electronic states (156 atoms): 23 s on one H100.", "rev-vdW-DF2 single points on 4 structures in our DFT code, with a search for lower electronic states (166 atoms): 763 s on 16 vCPUs (AMD EPYC 9755).", "RPBE single points on 4 structures in our DFT code, with a search for lower electronic states (166 atoms): 511 s on 16 vCPUs (AMD EPYC 9755).", "HSE06-D3(BJ) single points on 4 structures in our DFT code, with a search for lower electronic states (166 atoms): 76 s on one H100."]}